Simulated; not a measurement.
{"formula": "TlSCN", "space_group": "Pbcm", "property": "band gap", "method": {"name": "HSE06, without phonons or spin–orbit coupling, but for the values that name the coupling", "program": "dft", "known_error": "In our tests on 56 compounds of Tl, Pb or Bi, HSE06 without spin–orbit coupling missed the measured gap by 0.5 eV on average, and was usually too wide."}, "notes": ["HSE06's band edges were sought on its k-mesh, at points where the ground state's bands lie at or near their edges, and where its own levels pointed to a narrower gap. So a place that symmetry doesn't fix is usually taken from those bands, and is only rough.", "The change that spin–orbit coupling makes to the gap is from HSE06 made self-consistent with it.", "In our tests on 16 gaps under 4 eV, HSE06 with the coupling was 0.2 eV narrower than measured on average, and it can be 1 eV narrower in an ionic crystal.", "Coordinates of k are in the reciprocal axes of the conventional cell."], "values": {"band_gap_eV": 2.68, "gap_type": "indirect", "valence_top_at": "Γ", "conduction_bottom_at": "near k = (0.5, 0.43, 0)", "least_direct_gap_eV": 3.06, "least_direct_gap_at": "Γ", "band_gap_with_spin_orbit_eV": 2.44, "least_direct_gap_with_spin_orbit_eV": 2.82}, "structure": {"cell": {"a": 6.81, "b": 6.78, "c": 7.526}, "sites": [["Tl", "4c", 0.2083, 0.25, 0], ["C", "4d", 0.2382, 0.7193, 0.25], ["N", "4d", 0.118, 0.5937, 0.25], ["S", "4d", 0.4032, 0.8936, 0.25]], "relaxed_in": "r²SCAN", "starting_structure": "a calculated one from the Materials Cloud three-dimensional crystals database, as copied in the data set Massive Atomic Diversity"}, "ground_state": {"method": "r²SCAN", "program": "dft", "energy_above_hull_meV_per_atom": 165, "band_gap_eV": 2.29, "band_gap_with_spin_orbit_eV": 2.04, "magnetic_order": "none"}, "run_times": {"this_property": ["HSE06 single point with band energies, 2 runs (16 atoms): 13 s (3×3×3 k-mesh, bands at 2 k-points) and 27 s (36 k-points, bands at 5 k-points) on 16 vCPUs (AMD EPYC).", "HSE06+SOC single point with band energies (16 atoms, 3×3×3 k-mesh, bands at 2 k-points): 62 s on 32 vCPUs (AMD EPYC).", "Together these used 44 vCPU-minutes."]}}